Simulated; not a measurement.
{"property": "capture of carriers at a defect's level", "host": "monoclinic HfO₂", "formula": "HfO2", "space_group": "P2_1/c", "defect": "N on a site of O next to an interstitial Li", "symbol": "N_O–Li_i", "level": "(+1/0)", "lies_on": "site 1 of O's 2 kinds (4 Hf at a mean 2.20 Å in the crystal)", "method": "Every value is calculated by DFT, and not measured, in our plane-wave PAW DFT code. Each is under its method's name: the screened hybrid HSE06; DD-r²SCAN, which is r²SCAN with a share of 1/ε∞ = 0.22 of unscreened exact exchange; the middle-range hybrid HISS; or plain r²SCAN, whose gap is too narrow. The cell has 144 sites, on r²SCAN's lattice, with one mean-value k-point and smooth cutoffs centred on 510 eV (HSE06 and HISS) and 540 eV (DD-r²SCAN and r²SCAN). Each charge's start came from a search of many sites, shapes and spins in r²SCAN and HSE06, on an earlier build. HSE06 relaxed those starts. To find two states that a downhill path joins, one charge's structure is then given the other charge and relaxed. Each method relaxed both states at those spins, and followed each along the line through the minima, with closed shells kept unpolarised. Lower electronic states were searched for at both minima's structures, and not at the other points. The points take a looser SCF tolerance than the default, which moved a test's energy by under 0.2 meV. Where the carrier leaves its orbital on the defect, the difference of the two curves is extended as a straight line. Levels have Kumagai and Oba's correction (Phys. Rev. B 89, 195205), and count from that method's own band edges. The ions beyond the cell are added, as a second vibration that a point charge displaces, to the relaxation energies, Huang–Rhys factors, light, barriers and cross-sections. Cross-sections follow Alkauskas, Yan and Van de Walle (Phys. Rev. B 90, 075202), on each method's anharmonic curves. All take HSE06's electron–phonon coupling with the bands within 26 meV of the edge, uncorrected for the cell's charge, and a point charge's Sommerfeld factor at HSE06's harmonic mean mass. That analysis is by our own code. There is no spin–orbit coupling, dispersion term, vibrational entropy or narrowing of the gap by vibrations.", "lab_check": {"result": "This kind missed most of the marks that were set before it was compared with measurements. Only its levels passed. The figures are HSE06's, mostly for Si, Ge and GaN, and no gate oxide or silicon nitride was checked.", "levels": "Passed in HSE06 and DD-r²SCAN, and missed in the other two. 55 of 57 were found, and missed by 0.13 eV on average (10% of the gap), and by up to 0.67. DD-r²SCAN's missed by 0.13, HISS's by 0.18 and r²SCAN's by 0.28. Differences within a host missed by 0.14 eV, which is 90% of their mean size, though those over 0.2 eV had the right sign in 93% of pairs. The only three in oxides (Ga₂O₃ and ZnO) were all about 0.4 eV too shallow (34 to 71% of their depth). HSE06's gaps of GaN and AlN are 8% too narrow, and the other hybrids' 5 to 16% too wide. Oxides' gaps may be further off.", "relaxation_energies": "Missed. 20 were too large by 0.17 eV on average (53% of the measured mean), as an offset and not a factor, and the other hybrids' were larger still. In GaN about 0.07 eV of that comes from how the measured ones are defined. Changes within a host were good to 28%, and those over 0.1 eV had the right sign in 96% of pairs. Ten phonon energies were 37% too low, largely as they leave out the ions beyond the cell.", "light": "Missed. All 16 energies were too low, by 0.45 eV on average (17%; DD-r²SCAN's missed by 12% and HISS's by 11%) and by up to 1.3 in ZnO, though changes over 0.2 eV within a host all had the right sign. Ten widths in GaN were within 11% on average, but their order was unreliable.", "cross_sections": "Missed badly. 30 of 44 got a value. The 16 that release under three times their relaxation energy were off by a median factor of 10, and by up to 10⁵. The other 14 were off by a median factor of about 6,000, and by up to 10¹⁰ or more, nearly all too low, as were all 7 at attractive centres.", "barriers": "Missed. The cross-sections' own had a value for only 11, which missed by 0.02 eV on average, or as much as their size. Of the 16 classical barriers on the curves, 8 were under 0.1 eV, and the rest were 0.12 to 2.3 eV. So a high barrier or a small cross-section here doesn't show that the real capture is slow."}, "known_error": "A random sample, of 69 levels of 25 defects, was repeated in HSE06 in a cell about twice as large, at one k-point. In gaps over 2 eV the levels moved by 0.3% of the gap on average, the relaxation energies by 1.5% of their mean and the barriers by 5% of theirs. In narrower gaps those were 1.3%, 7% and 27%, the last mostly in a few cases. Cross-sections typically moved under twofold, but at worst by over 10⁵ (in Ge). By the later, fuller set of those repeats, about one in nine distances between the minima, and one in seven Huang–Rhys factors, moved by 10% or more. Searching 26 crossings in all coordinates changed their barriers by about 20% of their mean, and lowered 5 by over 0.1 eV. In a small cell, VASP's HSE06 repeated 172 sums of the two relaxation energies to 0.3% of their mean in the wider gaps, and to 0.5% in the narrower. In one more it ended in another electronic state, and was 55% higher. A barrier that rests on an extended curve is rough. Searching 61 defects again, with three times the random moves, found a lower state at 7 of their 183 stable charges (4%).", "definitions": "Q is the mass-weighted distance along the straight line from the higher charge's minimum (x = 0) to the lower's (x = 1). A charge's relaxation energy is its energy at the other's structure above its own minimum. Its phonon energy is from the cell's curvature along Q about that minimum, and its Huang–Rhys factor counts the phonons in its relaxation. A barrier on the curves is the least classical energy at which the two states meet, with the carrier at its band's edge. Tunnelling or a crossing off the line can make a real activation energy far lower, and a repulsive centre's field adds to it. Marcus's is (released − λ)²/4λ, for the mean relaxation energy λ, where the two are within twofold. A capture is inverted if it releases more than the final charge's relaxation energy. Light's energies are vertical ones, between the level and that band's edge. They're given where they lie in the gap and both charges keep the carrier on the defect, and don't show that it glows. A width is at half height, for a Gaussian. It takes one vibration along the line for all those in the cell, and so is narrower than they would give wherever soft and stiff ones both take part. A cross-section is for direct capture by many phonons alone, into one final structure, and is the coefficient over √(3kT/m), with the density-of-states mass. It leaves out capture through excited or hydrogen-like states, other vibrations, Auger capture and light, so a real one can be far larger. The carrier is taken to be in its band, though many oxides trap holes by themselves. A host's atom between the sites, with an empty site beside it, has sometimes just swung aside by about 1 Å, with its bonds whole. A small v is a vacancy.", "notes_with_values_in_HSE06_unless_they_name_another_method": ["In this host HSE06 traps a hole with no defect, about 0.11 eV from its band's edge. So a defect binds one only by as much as its level is deeper than that.", "Some of these results are doubtful; see the notes after them."], "band_gap_eV": {"HSE06": 5.72, "DD-r²SCAN": 6.58, "HISS": 6.58, "r²SCAN": 4.59}, "level_above_valence_band_eV": {"HSE06": 1.35, "DD-r²SCAN": 1.88, "HISS": 1.98, "r²SCAN": 0.68}, "distance_between_the_minima_u½Å": {"HSE06": 3.09, "DD-r²SCAN": 3.17, "HISS": 3.24, "r²SCAN": 2.89}, "longest_move_of_an_atom_Å": {"HSE06": 0.17, "DD-r²SCAN": 0.17, "HISS": 0.18, "r²SCAN": 0.16}, "part_of_each_relaxation_energy_from_ions_beyond_the_cell_eV": 0.28, "states": [{"charge": 1, "net_spin_μB": 1, "structure_in_HSE06": "One N lies on a 4-fold site of O, with 1 Li at 2.04 Å, 4 Hf at 2.17 to 2.50 Å and 7 O at 2.60 to 2.80 Å. One Li lies between the sites, with 4 O at 1.81 to 2.18 Å, 1 N at 2.04 Å and 3 Hf at 2.44 to 2.85 Å. Those two atoms are 2.04 Å apart. Only an atom's twelve nearest neighbours are counted, and others may be as near as the last.", "relaxation_is_a_rough_one_from_an_extended_curve_in": "r²SCAN", "relaxation_energy_eV": {"HSE06": 1.11, "DD-r²SCAN": 1.19, "HISS": 1.27, "r²SCAN": 0.95}, "phonon_energy_meV": {"HSE06": 26, "DD-r²SCAN": 27, "HISS": 27, "r²SCAN": 26}, "Huang_Rhys_factor": {"HSE06": 34.0, "DD-r²SCAN": 37.0, "HISS": 39.0, "r²SCAN": 29.0}}, {"charge": 0, "net_spin_μB": 0, "structure_in_HSE06": "One N lies on a 4-fold site of O, with 1 Li at 2.08 Å, 4 Hf at 2.14 to 2.22 Å and 4 O at 2.61 to 2.74 Å. One Li lies between the sites, with 4 O at 1.80 to 2.16 Å, 1 N at 2.08 Å and 3 Hf at 2.41 to 2.79 Å. Those two atoms are 2.08 Å apart.", "relaxation_energy_eV": {"HSE06": 1.28, "DD-r²SCAN": 1.34, "HISS": 1.41, "r²SCAN": 1.15}, "phonon_energy_meV": {"HSE06": 32, "DD-r²SCAN": 32, "HISS": 32, "r²SCAN": 31}, "Huang_Rhys_factor": {"HSE06": 35.0, "DD-r²SCAN": 36.0, "HISS": 38.0, "r²SCAN": 31.0}}], "electron_capture": {"reaction": "N_O–Li_i(+1) + e⁻ → N_O–Li_i(0)", "centre": "attractive", "energy_released_eV": {"HSE06": 4.37, "DD-r²SCAN": 4.7, "HISS": 4.6, "r²SCAN": 3.9}, "barrier_on_the_curves_eV": {"HSE06": 1.89, "DD-r²SCAN": 2.19, "HISS": 1.87, "r²SCAN": 1.56}, "Marcus's_barrier_eV": {"HSE06": 2.12, "DD-r²SCAN": 2.34, "HISS": 1.99, "r²SCAN": 1.93}, "emitted_light_eV": {"HSE06": 3.1, "DD-r²SCAN": 3.36, "HISS": 3.19, "r²SCAN": 2.75}, "its_width_at_0_K_eV": {"HSE06": 0.54, "DD-r²SCAN": 0.55, "HISS": 0.56, "r²SCAN": 0.52}, "absorbed_light_that_frees_the_carrier_eV": {"HSE06": 5.48, "DD-r²SCAN": 5.88, "HISS": 5.86}, "doubts_on_the_cross_section": "In HSE06 the capture releases over three times its relaxation energy, where one vibration gives far too little, and other routes usually take over. An attractive centre often captures much faster through its hydrogen-like states.", "direct_multiphonon_cross_section_at_300_K_cm²": {"HSE06": "under 1e-24", "DD-r²SCAN": "under 1e-24", "HISS": "under 1e-24", "r²SCAN": "under 1e-24"}, "in_HSE06": {"coupling_eV_per_u½Å": 0.022, "coupling_taken_at": "N_O–Li_i(0)", "Sommerfeld_factor_at_300_K": 10.0}}, "hole_capture": {"reaction": "N_O–Li_i(0) + h⁺ → N_O–Li_i(+1)", "centre": "neutral", "energy_released_eV": {"HSE06": 1.35, "DD-r²SCAN": 1.88, "HISS": 1.98, "r²SCAN": 0.68}, "barrier_rests_on_an_extended_curve_in": "HSE06 and r²SCAN", "barrier_on_the_curves_eV": {"HSE06": 0.02, "DD-r²SCAN": 0.14, "HISS": 0.13, "r²SCAN": 0.02}, "Marcus's_barrier_eV": {"HSE06": 0.01, "DD-r²SCAN": 0.08, "HISS": 0.08, "r²SCAN": 0.03}, "emitted_light_eV": {"HSE06": 0.24, "DD-r²SCAN": 0.7, "HISS": 0.72}, "its_width_at_0_K_eV": {"DD-r²SCAN": 0.5, "HISS": 0.52}, "absorbed_light_that_frees_the_carrier_eV": {"HSE06": 2.62, "DD-r²SCAN": 3.22, "HISS": 3.39, "r²SCAN": 1.83}, "direct_multiphonon_cross_section_at_300_K_cm²": {"HSE06": 4.9e-16, "DD-r²SCAN": 3e-17, "HISS": 3.3e-17, "r²SCAN": 2.9e-16}, "its_range_among_the_hybrids_in_decades": 1.2, "in_HSE06": {"coupling_eV_per_u½Å": 0.0044, "coupling_taken_at": "N_O–Li_i(+1)", "Sommerfeld_factor_at_300_K": 1.0, "coefficient_at_300_K_cm³_per_s": 3.2e-09, "cross_section_cm²": {"150 K": 6.5e-16, "450 K": 4e-16}, "its_activation_energy_near_300_K_eV": -0.01}}, "agreement_between_methods": {"the_level_lies": {"in the gap's lower half": "HSE06, DD-r²SCAN, HISS and r²SCAN"}, "the_lower_barrier_on_the_curves_is": {"the hole's": "HSE06, DD-r²SCAN, HISS and r²SCAN"}, "the_electron's_capture_is": {"inverted": "HSE06, DD-r²SCAN, HISS and r²SCAN"}, "the_hole's_capture_is": {"inverted": "HSE06, DD-r²SCAN and HISS", "not inverted": "r²SCAN"}, "range_of_λ_among_the_hybrids_as_percent_of_its_mean": 11}, "atoms_in_HSE06": {"orbital_that_takes_the_carrier": "By Löwdin's projections at x = 0.5 and one k-point, which can make like atoms differ, it has 60% on N1 (mostly p) and 7% on Hf4 (mostly d), and 2% on the half of the atoms that is furthest from the defect.", "bonds_and_near_distances_that_change_most_Å_from_+1_to_0": ["Hf4–N1 2.499 → 2.197", "Hf6–O5 2.259 → 2.172", "Hf4–O9 2.003 → 2.088", "Hf2–N1 2.251 → 2.174", "Hf4–O8 2.097 → 2.161", "Hf7–O7 2.094 → 2.032"], "columns": "atom | place at x = 0, in Å from the defect's middle | move to x = 1, in Å | moments at x = 0 and 1, in μB | Bader charges likewise", "nearest_atoms": ["Li1 | 0.87 0.49 -0.22 | -0.03 0.00 -0.03 | 0.01 0.00 | 0.86 0.86", "N1 | -0.87 -0.49 0.22 | -0.12 0.06 -0.11 | 0.67 0.00 | -1.39 -1.84", "O1 | 1.79 -0.95 -0.82 | -0.01 0.01 0.01 | 0.00 0.00 | -1.41 -1.41", "O2 | 1.21 1.56 -1.73 | 0.01 0.01 -0.01 | 0.00 0.00 | -1.41 -1.41", "O3 | 1.31 -0.06 1.77 | 0.00 0.00 0.00 | 0.02 0.00 | -1.39 -1.39", "Hf1 | -0.51 1.06 1.70 | -0.03 -0.06 -0.06 | 0.01 0.00 | 2.69 2.68", "O4 | 0.77 2.41 0.79 | 0.01 -0.02 -0.02 | 0.00 0.00 | -1.39 -1.39", "Hf2 | -2.61 -1.59 1.13 | 0.04 0.03 -0.05 | 0.02 0.00 | 2.75 2.73", "Hf3 | 0.02 -2.08 -1.10 | -0.04 0.04 0.04 | 0.01 0.00 | 2.74 2.73", "Hf4 | -2.24 0.60 -1.56 | 0.08 -0.06 0.09 | 0.06 0.00 | 2.75 2.72", "Hf5 | 3.06 0.55 -1.58 | 0.00 0.00 0.00 | 0.00 0.00 | 2.75 2.74", "O5 | -1.57 1.99 -0.07 | -0.01 0.11 0.00 | 0.05 0.00 | -1.40 -1.41", "O6 | -1.50 -0.54 2.80 | -0.01 0.00 0.00 | 0.02 0.00 | -1.40 -1.40", "O7 | -3.30 -0.93 -0.77 | -0.08 -0.01 -0.02 | 0.03 0.00 | -1.36 -1.36", "O8 | -2.93 -0.08 -3.42 | 0.01 -0.03 0.04 | 0.00 0.00 | -1.36 -1.36", "O9 | -3.91 1.66 -1.81 | 0.01 -0.02 0.04 | 0.01 0.00 | -1.35 -1.36", "Hf6 | -2.64 3.60 1.11 | 0.01 0.00 0.00 | 0.00 0.00 | 2.77 2.77", "Hf7 | -5.06 -2.03 -1.06 | -0.01 -0.01 0.01 | 0.00 0.00 | 2.78 2.77"]}, "curves_in_HSE06": {"columns": "x | Q in u½Å | the cell's energy in eV above its own minimum, of N_O–Li_i(+1) | of N_O–Li_i(0). Brackets mark a point that the curve leaves out, as one charge's electrons are changing their state there or before it, and a dash one that wasn't obtained.", "points": ["-1.81 | -5.61 | 2.603 | 6.670", "-1.33 | -4.12 | 1.401 | 4.746", "-0.87 | -2.69 | 0.598 | 3.171", "-0.42 | -1.29 | 0.138 | 1.900", "0.00 | 0.00 | 0.000 | 0.993", "0.25 | 0.77 | 0.051 | 0.576", "0.50 | 1.55 | 0.203 | 0.265", "0.75 | 2.32 | 0.461 | 0.069", "1.00 | 3.09 | 0.823 | 0.000", "1.36 | 4.21 | (1.514) | 0.159", "1.69 | 5.23 | (1.988) | 0.628", "2.00 | 6.20 | – | 1.434", "2.31 | 7.14 | – | 2.643"]}, "repeats": {"HSE06_in_96_sites_at_one_k_point": {"level_above_valence_band_eV": 1.35, "distance_u½Å": 3.12, "relaxation_energies_eV": [1.12, 1.29], "barriers_eV": {"electron": 1.87, "hole": 0.02}, "sum_of_that_cell's_own_two_relaxation_energies_at_those_structures_eV": {"HSE06 in our DFT code": 1.756, "HSE06 in VASP 6.6.1, at 600 eV": 1.771, "the RPA on HSE06's orbitals, in our DFT code, for which one k-point is rough, above all in a narrow gap": 1.738}}, "HSE06_in_288_sites_at_one_k_point": {"level_above_valence_band_eV": 1.34, "distance_u½Å": 3.24, "relaxation_energies_eV": [1.1, 1.28], "barriers_eV": {"electron": 1.88, "hole": 0.02}, "cross_sections_at_300_K_cm²": {"electron": "under 1e-24", "hole": 2.7e-16}}}, "host_crystal": {"primitive_cell_Å": ["5.1136 0.0000 -0.0068", "0.0000 5.1816 0.0000", "-0.8647 0.0000 5.2237"], "supercell_matrix": [[-1, 2, -1], [1, 2, 1], [2, -1, -1]], "nearest_image_Å": 12.4, "means_over_directions_in_r²SCAN": {"optical_permittivity": 4.55, "static_permittivity": 17.6, "mean_longitudinal_optical_phonon_meV": 83}, "masses_of_one_band_and_valley_in_HSE06": {"electron": {"density_of_states": 1.6, "harmonic_mean": 1.3}, "hole": {"density_of_states": 3.1, "harmonic_mean": 2.7}}}, "notes_on_the_results": {"notes_with_values_in_HSE06_unless_they_name_another_method": ["This N_O–Li_i(+1) lies 0.08 eV above the lowest that was found at that charge, which lies on site 2 of O's 2 kinds (3 Hf at a mean 2.08 Å in the crystal). The level between the two charges' lowest states, which needs a change of site, is at 1.43 eV from the valence band's edge.", "N_O–Li_i(+1) is never the lowest charge (a negative U), by at least 0.02 eV: +2 and 0 are equal at 1.45 eV from the valence band's edge, though their lowest states and its own aren't all on one kind of site."]}, "run_times": ["HSE06 relaxation and search for lower electronic states in our DFT code, 4 runs (145 atoms): 30 to 44 s each on one H100.", "HSE06 in our DFT code: both charges' relaxations, the points of both curves, and the searches for lower electronic states, 3 runs (97 to 289 atoms): 184 to 827 s each on one H100.", "HSE06 relaxation of the perfect supercell, and band edges in the primitive cell, in our DFT code, 3 runs (96 to 288 atoms): 12 to 42 s each on one H200.", "HSE06 electron–phonon couplings with the band edges in our DFT code, 2 runs (145 to 289 atoms): 183 to 739 s each on one H100.", "DD-r²SCAN in our DFT code: both charges' relaxations, the points of both curves, and the searches for lower electronic states (145 atoms): 290 s on one H100.", "DD-r²SCAN relaxation of the perfect supercell, and band edges in the primitive cell, in our DFT code (144 atoms): 17 s on one H200.", "HISS in our DFT code: both charges' relaxations, the points of both curves, and the searches for lower electronic states (145 atoms): 380 s on one H100.", "HISS relaxation of the perfect supercell, and band edges in the primitive cell, in our DFT code (144 atoms): 49 s on one H200.", "r²SCAN in our DFT code: both charges' relaxations, the points of both curves, and the searches for lower electronic states (145 atoms): 1,041 s on 32 vCPUs (Intel Xeon 6975P-C).", "r²SCAN relaxation of the perfect supercell, and band edges in the primitive cell, in our DFT code (144 atoms): 20 s on 32 vCPUs (AMD EPYC).", "two points in the RPA on HSE06's orbitals in our DFT code, in the small cell, 2 runs (97 atoms): 281 to 2,029 s each on one H100."]}